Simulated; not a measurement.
{"series": "Wet etching of In(OH)₂(H₂O)–PH₂, with 1 further water molecule", "what_changes": "the etchant", "about": "These values are gathered from the members' own records, and the series may have further members that aren't given here. A pair of members is compared in the methods that have both. The methods disagree on it if two put it in opposite orders, each by more than any stated margin, and it's otherwise too close to tell if one is within that margin. Signs are counted likewise. A percentage is null where the mean size is within the margin. Agreement between methods doesn't show that they're right.", "quantities": [{"quantity": "the free-energy barrier at 25 °C, in kJ/mol, as the largest rise from the separate reactants, their complex or an intermediate", "methods_and_checks": ["Each cluster is a free molecule, whose name gives the bond that breaks after a dash, or as atoms 1 and 2 of its SMILES, and one step's rate isn't a film's etch rate. The functionals' values are def2-TZVPD single points by PySCF 2.15.1, in SMD water unless another continuum is named, on B3LYP-D4's structures, which a learned potential proposed, and with B3LYP-D4's vibrations. Any CCSD(T) is Psi4 1.11's DLPNO, with MP2's correction to the basis limit and ωB97M-V's solvation. The separate reactants are the cluster alone, and the etchant with its waters, each at 1 mol/L but for water, which is pure. Every method's barrier is along the path whose top is the lowest found by ωB97M-V, though it may start from a minimum beside that path, and every method's highest free energy is on that same path, which needn't be the lowest by the other methods. These calculations missed their check against measurements. ωB97M-V's barriers are 13 kJ/mol (17%) off on average for molecules in water, and order 49 of 53 clearly different pairs rightly, but its differences are about as far off as the measured ones are large. Against films' etch rates it's 27 kJ/mol (30%) off for Si, Ge and their compounds, and 44 (54%) too low for metals' oxides. It orders only 24 of 35 clear pairs of films rightly, and wrongly makes nitride faster than silica in dilute HF, and Ge slower than Si in H₂O₂.", "A metal starts with at most four neighbours here, fewer than it has in many solids, and so may react far more easily than its film. Its levels include its uptake of water, which is taken to be fast, so they aren't like for like with a nonmetal's. It can take up only the case's own few waters, which it shares with any second metal, so it may still have too few.", {"for": ["OH⁻", "H₃O⁺ (hydrolysis)"], "about": "The continuum alone hydrates a small ion too weakly, so with few waters the separate reactants lie too high, by tens of kJ/mol where there are none, and the levels above them are too low. The barrier can still be much higher, with so little water to carry a proton or hydrate the group that leaves."}, {"for": ["OH⁻", "H₃O⁺ (hydrolysis)"], "about": "Water's own path also runs in such a bath, so a barrier above water's doesn't mean that this etchant slows the step."}, {"for": ["H₂O₂, as an oxidant"], "about": "In our oxidations by peroxides, ωB97M-V is on average 14 kJ/mol (about 12% of the barrier) above CCSD(T) at 100 highest saddles whose O–O is over 1.7 Å, by up to 49, but on average level with it at 292 shorter ones. So a barrier with a long O–O is probably too high, and its choice between two mechanisms with unlike O–O lengths is unreliable."}, {"for": ["H₂O₂, as an oxidant"], "about": "The products' complex is the lowest oxidised form that was found, which may lie further steps beyond the last saddle."}], "members": [{"member": "water", "note": "Hydrolysis.", "ωB97M-V": 98.9, "PBE0-D3(BJ)": 81.6, "r²SCAN-D4": 79.2, "LC-ωPBE-D3(BJ)": 82.4, "CCSD(T)": 103.9, "ωB97M-V in C-PCM": 98.9}, {"member": "OH⁻", "note": "Hydrolysis. Its record lists a doubt.", "ωB97M-V": 104.4, "PBE0-D3(BJ)": 113.0, "r²SCAN-D4": 103.9, "LC-ωPBE-D3(BJ)": 108.6, "CCSD(T)": 106.5, "ωB97M-V in C-PCM": 112.1}, {"member": "H₃O⁺ (hydrolysis)", "note": "Hydrolysis.", "ωB97M-V": 111.6, "PBE0-D3(BJ)": 91.9, "r²SCAN-D4": 91.1, "LC-ωPBE-D3(BJ)": 93.3, "CCSD(T)": 110.8, "ωB97M-V in C-PCM": 116.9}, {"member": "HF", "note": "Binding first.", "ωB97M-V": 95.7, "r²SCAN-D4": 86.2, "LC-ωPBE-D3(BJ)": 78.3, "CCSD(T)": 97.4, "ωB97M-V in C-PCM": 100.5}, {"member": "H₂O₂, as an oxidant", "note": "Oxidation in several steps.", "ωB97M-V": 122.1, "PBE0-D3(BJ)": 109.8, "r²SCAN-D4": 73.7, "LC-ωPBE-D3(BJ)": 141.9, "CCSD(T)": 99.5, "ωB97M-V in C-PCM": 127.4}]}, {"quantity": "the path's highest free energy above the separate reactants at 25 °C, in kJ/mol", "methods_and_checks": ["Each cluster is a free molecule, whose name gives the bond that breaks after a dash, or as atoms 1 and 2 of its SMILES, and one step's rate isn't a film's etch rate. The functionals' values are def2-TZVPD single points by PySCF 2.15.1, in SMD water unless another continuum is named, on B3LYP-D4's structures, which a learned potential proposed, and with B3LYP-D4's vibrations. Any CCSD(T) is Psi4 1.11's DLPNO, with MP2's correction to the basis limit and ωB97M-V's solvation. The separate reactants are the cluster alone, and the etchant with its waters, each at 1 mol/L but for water, which is pure. Every method's barrier is along the path whose top is the lowest found by ωB97M-V, though it may start from a minimum beside that path, and every method's highest free energy is on that same path, which needn't be the lowest by the other methods. These calculations missed their check against measurements. ωB97M-V's barriers are 13 kJ/mol (17%) off on average for molecules in water, and order 49 of 53 clearly different pairs rightly, but its differences are about as far off as the measured ones are large. Against films' etch rates it's 27 kJ/mol (30%) off for Si, Ge and their compounds, and 44 (54%) too low for metals' oxides. It orders only 24 of 35 clear pairs of films rightly, and wrongly makes nitride faster than silica in dilute HF, and Ge slower than Si in H₂O₂.", "A metal starts with at most four neighbours here, fewer than it has in many solids, and so may react far more easily than its film. Its levels include its uptake of water, which is taken to be fast, so they aren't like for like with a nonmetal's. It can take up only the case's own few waters, which it shares with any second metal, so it may still have too few.", {"for": ["OH⁻", "H₃O⁺ (hydrolysis)"], "about": "The continuum alone hydrates a small ion too weakly, so with few waters the separate reactants lie too high, by tens of kJ/mol where there are none, and the levels above them are too low. The barrier can still be much higher, with so little water to carry a proton or hydrate the group that leaves."}, {"for": ["OH⁻", "H₃O⁺ (hydrolysis)"], "about": "Water's own path also runs in such a bath, so a barrier above water's doesn't mean that this etchant slows the step."}, {"for": ["H₂O₂, as an oxidant"], "about": "In our oxidations by peroxides, ωB97M-V is on average 14 kJ/mol (about 12% of the barrier) above CCSD(T) at 100 highest saddles whose O–O is over 1.7 Å, by up to 49, but on average level with it at 292 shorter ones. So a barrier with a long O–O is probably too high, and its choice between two mechanisms with unlike O–O lengths is unreliable."}, {"for": ["H₂O₂, as an oxidant"], "about": "The products' complex is the lowest oxidised form that was found, which may lie further steps beyond the last saddle."}], "members": [{"member": "water", "ωB97M-V": 98.9, "PBE0-D3(BJ)": 79.3, "r²SCAN-D4": 74.0, "LC-ωPBE-D3(BJ)": 82.4, "CCSD(T)": 103.9, "ωB97M-V in C-PCM": 93.5}, {"member": "OH⁻", "ωB97M-V": 51.0, "PBE0-D3(BJ)": 58.8, "r²SCAN-D4": 45.1, "LC-ωPBE-D3(BJ)": 58.5, "CCSD(T)": 49.7, "ωB97M-V in C-PCM": 27.2}, {"member": "H₃O⁺ (hydrolysis)", "ωB97M-V": 51.3, "PBE0-D3(BJ)": 43.2, "r²SCAN-D4": 36.6, "LC-ωPBE-D3(BJ)": 40.2, "CCSD(T)": 53.3, "ωB97M-V in C-PCM": 35.2}, {"member": "HF", "ωB97M-V": 66.2, "r²SCAN-D4": 49.5, "LC-ωPBE-D3(BJ)": 52.5, "CCSD(T)": 74.0, "ωB97M-V in C-PCM": 65.3}, {"member": "H₂O₂, as an oxidant", "ωB97M-V": 121.9, "PBE0-D3(BJ)": 100.3, "r²SCAN-D4": 61.2, "LC-ωPBE-D3(BJ)": 141.9, "CCSD(T)": 99.5, "ωB97M-V in C-PCM": 118.2}]}, {"quantity": "the free energy of the whole reaction with the neutral reagent, between separate molecules with no explicit water at 25 °C, in kJ/mol", "methods_and_checks": ["Each cluster is a free molecule, whose name gives the bond that breaks after a dash, or as atoms 1 and 2 of its SMILES, and one step's rate isn't a film's etch rate. The functionals' values are def2-TZVPD single points by PySCF 2.15.1, in SMD water unless another continuum is named, on B3LYP-D4's structures, which a learned potential proposed, and with B3LYP-D4's vibrations. Any CCSD(T) is Psi4 1.11's DLPNO, with MP2's correction to the basis limit and ωB97M-V's solvation. The separate reactants are the cluster alone, and the etchant with its waters, each at 1 mol/L but for water, which is pure.", "Against eight measured equilibria, ωB97M-V's net reactions are 28 kJ/mol (109%) too favourable for the four in which HF replaces a borate's OH, and 6 (47%) off on average for the rest.", {"for": ["HF"], "about": "Against the NBS tables (Wagman et al., J. Phys. Chem. Ref. Data 11, Suppl. 2, 1982), ωB97M-V in SMD hydrates a lone HF 14 kJ/mol (43%) too weakly, and a water 4 kJ/mol (16%) too strongly, which by itself makes the side with HF too high."}], "members": [{"member": "water", "ωB97M-V": 22.1, "PBE0-D3(BJ)": 33.1, "r²SCAN-D4": 24.9, "LC-ωPBE-D3(BJ)": 20.2, "CCSD(T)": 21.9, "ωB97M-V in C-PCM": 24.3}, {"member": "HF", "ωB97M-V": -19.4, "PBE0-D3(BJ)": -7.4, "r²SCAN-D4": -18.3, "LC-ωPBE-D3(BJ)": -23.5, "CCSD(T)": -17.1, "ωB97M-V in C-PCM": -15.3}, {"member": "H₂O₂, as an oxidant", "ωB97M-V": -296.6, "PBE0-D3(BJ)": -282.3, "r²SCAN-D4": -287.9, "LC-ωPBE-D3(BJ)": -300.1, "CCSD(T)": -305.8, "ωB97M-V in C-PCM": -290.0}], "agreement": {"margin": 4.0, "all methods": {"on_each_member's_sign": {"agree": 3, "disagree": 0}, "on_each_pair's_order": {"agree": 3, "disagree": 0}}, "PBE0-D3(BJ) against ωB97M-V": {"on_each_member's_sign": {"agree": 3, "disagree": 0}, "on_each_pair's_order": {"agree": 3, "disagree": 0}, "mean_difference": 12.4, "mean_absolute_difference_as_percent_of_the_mean_size": 11.0, "mean_absolute_difference_in_changes_between_members_as_percent_of_their_mean_size": 1.0}, "r²SCAN-D4 against ωB97M-V": {"on_each_member's_sign": {"agree": 3, "disagree": 0}, "on_each_pair's_order": {"agree": 3, "disagree": 0}, "mean_difference": 4.2, "mean_absolute_difference_as_percent_of_the_mean_size": 3.7, "mean_absolute_difference_in_changes_between_members_as_percent_of_their_mean_size": 2.4}, "LC-ωPBE-D3(BJ) against ωB97M-V": {"on_each_member's_sign": {"agree": 3, "disagree": 0}, "on_each_pair's_order": {"agree": 3, "disagree": 0}, "mean_difference": -3.17, "mean_absolute_difference_as_percent_of_the_mean_size": 2.8, "mean_absolute_difference_in_changes_between_members_as_percent_of_their_mean_size": 0.7}, "CCSD(T) against ωB97M-V": {"on_each_member's_sign": {"agree": 3, "disagree": 0}, "on_each_pair's_order": {"agree": 3, "disagree": 0}, "mean_difference": -2.37, "mean_absolute_difference_as_percent_of_the_mean_size": 3.5, "mean_absolute_difference_in_changes_between_members_as_percent_of_their_mean_size": 3.6}, "ωB97M-V in C-PCM against ωB97M-V": {"on_each_member's_sign": {"agree": 3, "disagree": 0}, "on_each_pair's_order": {"agree": 3, "disagree": 0}, "mean_difference": 4.3, "mean_absolute_difference_as_percent_of_the_mean_size": 3.8, "mean_absolute_difference_in_changes_between_members_as_percent_of_their_mean_size": 1.4}}}]}